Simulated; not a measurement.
{"formula": "FeF3", "space_group": "Pm-3m", "property": "band gap", "method": {"name": "HSE06, without phonons or spin–orbit coupling", "program": "dft", "known_error": "In our tests on 44 magnetic insulators of 3d metals, HSE06 missed the measured gap, mostly an edge of absorption, by 0.7 eV on average, and was usually too wide."}, "notes": ["Whether the gap is direct is judged in the zone of the magnetic cell, which is twice as large as the crystal's primitive cell and folds its bands.", "Excitations within a partly filled d shell can absorb light far below this gap.", "The remaining notes are on the crystal's structure and ground state.", "r²SCAN+U can choose the wrong magnetic order, or give one to a crystal that really has none."], "values": {"band_gap_eV": 5.58, "gap_type": "direct", "least_direct_gap_eV": 5.58, "sizes_of_the_largest_moments_within_atomic_spheres_μB": {"Fe": 4.12}}, "measured": ["Measured on FeF3 (pyrochlore, Fd-3m): ordered moment 3.32 μB (for Fe, neutron diffraction)."], "structure": {"cell": {"a": 3.855}, "sites": [["Fe", "1a", 0, 0, 0], ["F", "3d", 0.5, 0, 0]], "relaxed_in": "r²SCAN+U (U = 2.5 eV on Fe)", "starting_structure": "a calculated one from the Materials Project"}, "ground_state": {"method": "r²SCAN+U", "program": "dft", "energy_above_hull_meV_per_atom": 9, "band_gap_eV": 4.29, "magnetic_order": "antiferromagnetic"}, "notes_on_the_results": {"notes": ["The remaining notes are on the crystal's structure and ground state.", "The crystal's relaxation began in space group P321 with 12 atoms in the primitive cell, and ended within 0.03 Å of the higher symmetry of space group Pm-3m.", "The crystal lies 9 meV per atom above another structure of this formula, a measured one (COD 1000476) in space group R-3c."]}, "run_times": {"this_property": ["HSE06 single point (8 atoms, 4×4×4 k-mesh, spin-polarised): 9 s on 16 vCPUs (AMD EPYC)."]}}